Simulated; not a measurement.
{"formula": "ZnO2", "space_group": "Pa-3", "property": "electronic permittivity and Born charges", "method": {"name": "HSE06 perturbation theory, with the ions held, on the structure from r²SCAN", "program": "dft", "known_error": "In our tests of HSE06 on 19 crystals without moments, the electronic permittivity was typically 2% from the measured one, and at worst 35% too low."}, "notes": ["The indices and the reflectance, at normal incidence, hold well below the gap and above the vibrations, and the polarisability is by Clausius and Mossotti's relation.", "Tensors have x along a and y in the plane of a and b, and a Born tensor is that of the atom at its site's listed position, with a row for each direction of the field.", "The structure's stability wasn't tested in HSE06.", "The remaining notes are on the crystal's structure and ground state.", "The gap in r²SCAN is typically 20 to 30% too narrow, by our tests."], "caution": "The crystal's structure or ground state is in some doubt; see the notes after the results.", "structure": {"cell": {"a": 4.873}, "sites": [["Zn", "4a", 0, 0, 0], ["O", "8c", 0.4122, 0.4122, 0.4122]], "relaxed_in": "r²SCAN", "starting_structure": "a calculated one from the Materials Project"}, "values": {"electronic_permittivity": 3.48, "refractive_index": 1.86, "principal_refractive_indices": [1.865, 1.865, 1.865], "birefringence": 0.0, "reflectance_below_the_gap": 0.091, "electronic_polarisability_Å3_per_formula_unit": 3.12, "electronic_permittivity_tensor": [[3.48, 0, 0], [0, 3.48, 0], [0, 0, 3.48]], "born_charges_e": [{"site": "Zn", "mean": 2.36, "tensor": [[2.36, 0.16, -0.12], [-0.12, 2.36, 0.16], [0.16, -0.12, 2.36]]}, {"site": "O", "mean": -1.18, "tensor": [[-1.18, 0.13, 0.13], [0.13, -1.18, 0.13], [0.13, 0.13, -1.18]]}]}, "ground_state": {"method": "r²SCAN", "program": "dft", "energy_above_hull_meV_per_atom": 213, "magnetic_order": "none"}, "notes_on_the_results": {"notes": ["The remaining notes are on the crystal's structure and ground state.", "Learned potentials relaxed some other structures of this formula and put them higher, and DFT didn't calculate them, so one may still be lower."]}, "run_times": {"this_property": ["HSE06 single point (12 atoms, 3×3×3 k-mesh): 5 s on 16 vCPUs (AMD EPYC).", "HSE06 DFPT permittivity and Born charges with their ground state (12 atoms, 3×3×3 k-mesh): 33 s on 16 vCPUs (AMD EPYC).", "Together these used 10 vCPU-minutes."]}}